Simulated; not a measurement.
{"formula": "Th5Bi3", "space_group": "P6_3/mcm", "property": "electric field gradients and quadrupole couplings", "method": {"name": "r²SCAN+rVV10", "program": "dft", "known_error": "In our tests on 74 crystals, none a known magnet or with a U, 83 quadrupole couplings lay typically 10% from the measured ones, but small ones can be far off, and in four salts with nearly degenerate d orbitals Fe's Mössbauer splittings were mostly 1.6 to 3 times too large."}, "notes": ["The gradients are for atoms at rest. Vzz is the tensor's principal value of largest size. A coupling is the size of eQVzz/h, for the isotope's tabulated quadrupole moment Q (Stone, IAEA, INDC(NDS)-0833, 2021, and for Bi arXiv:2503.19488). A site's number counts its element's sites in the structure's order. The gradients are calculated with harder PAW data than usual, which can change the gradients at elements other than Bi by about a tenth.", "Spin–orbit coupling is left out, which can move the gradients at and beside Th and Bi. In our tests it moved some heavy elements' by next to nothing, and Bi's in Bi₂Se₃ by over half.", "The gradients are those of the magnetic state, whose order, uneven filling of the orbitals or slight distortion can give a site a gradient or an asymmetry that the structure's symmetry forbids. Where it makes a site's atoms differ, the largest is given. An NQR line leaves out the hyperfine field of that order, which would split it."], "caution": "Some of these results are doubtful; see the notes after them.", "structure": {"cell": {"a": 9.525, "c": 6.468}, "sites": [["Th", "4d", "1/3", "2/3", 0], ["Th", "6g", 0.2555, 0, 0.25], ["Bi", "6g", 0.6138, 0, 0.25]], "relaxed_in": "r²SCAN+rVV10", "starting_structure": "a calculated one from the Materials Project"}, "values": {"sites": {"Th1": {"Vzz_1e21_V_per_m2": 39.3, "asymmetry": 0.0, "isotope": "229Th", "quadrupole_coupling_size_MHz": 2956, "highest_NQR_line_MHz": 887}, "Th2": {"Vzz_1e21_V_per_m2": -13.2, "asymmetry": 0.38, "isotope": "229Th", "quadrupole_coupling_size_MHz": 993, "highest_NQR_line_MHz": 290}, "Bi": {"Vzz_1e21_V_per_m2": 11.3, "asymmetry": 0.99, "isotope": "209Bi", "quadrupole_coupling_size_MHz": 115, "highest_NQR_line_MHz": 17.6}}}, "ground_state": {"method": "r²SCAN+rVV10", "program": "dft", "energy_above_hull_meV_per_atom": 78, "magnetic_order": "ferromagnetic", "kind_of_order_is_decided_in_this_method": false}, "notes_on_the_results": {"notes": ["By Löwdin's projections, Bi's p orbital along the axis of Vzz holds 1.16 electrons, and the two across it 1.16 each on average. These counts move charge from anions to cations, so they compare only between sites with like neighbours, and to about 0.03 electron. In our tests an imbalance of under 0.2 electron followed the gradient poorly.", "At Th1 and Th2, a coarser mesh of k-points may change the gradient by up to a quarter, or by 0.04 × 10²¹ V/m² where it is small.", "Where the asymmetry is near 1, Vzz's sign and axis say little.", "The remaining notes are on the crystal's structure and ground state.", "The magnetic order is undecided, since the lowest states are too close to rank with confidence. DFT often gives a metal weak moments that the real one lacks, so this one's may not be real.", "Spin–orbit coupling takes the ground state's largest spin moment from 0.12 to 0.07 μB."]}, "run_times": {"this_property": ["r²SCAN+rVV10 single point with electric field gradients, 2 runs (16 atoms, spin-polarised, 800 eV cutoff): 3.3 min (216 k-points) and 4.3 min (490 k-points) on 16 vCPUs (AMD EPYC).", "r²SCAN+rVV10 single point (16 atoms, 216 k-points, spin-polarised): 1.7 min on 16 vCPUs (AMD EPYC).", "Together these used 2.5 vCPU-hours."]}}